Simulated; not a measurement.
{"formula": "BaSn2O3", "space_group": "C2/c", "property": "dielectric response", "method": {"name": "r²SCAN perturbation theory, at 0 K", "program": "dft", "known_error": "In our tests against measurements, in r²SCAN, electronic permittivities of main-group and closed-shell compounds were typically 4% too high (65 crystals), and static ones under 20 were 4% off (85, mostly measured at room temperature)."}, "notes": ["In our tests on crystals that have gaps under 1.5 eV and no Pb or Bi, the electronic permittivity was up to 40% off.", "The indices and the reflectance, at normal incidence, hold well below the gap and above the vibrations, and the polarisability is by Clausius and Mossotti's relation. A single permittivity is a mean over directions, and the single index and the reflectance follow from the mean electronic permittivity. The principal indices are listed lowest first, and the birefringence is their spread.", "Tensors have x along a and y in the plane of a and b, and a Born tensor is that of the atom at its site's listed position, with a row for each direction of the field. An element's sites are numbered in the structure's order.", "The listed frequencies are harmonic, at Γ and transverse, with each degenerate set given once. Stability away from Γ wasn't calculated.", "The values leave out spin–orbit coupling.", "The remaining notes are on the crystal's structure and ground state.", "The gap in r²SCAN is typically 20 to 30% too narrow, by our tests."], "values": {"static_permittivity": 18.3, "electronic_permittivity": 5.4, "ionic_permittivity": 12.9, "refractive_index": 2.32, "principal_refractive_indices": [2.273, 2.291, 2.408], "birefringence": 0.135, "reflectance_below_the_gap": 0.159, "electronic_polarisability_Å3_per_formula_unit": 17.8, "static_permittivity_tensor": [[32.0, 0, 3.2], [0, 11.1, 0], [3.2, 0, 11.9]], "electronic_permittivity_tensor": [[5.56, 0, -0.31], [0, 5.25, 0], [-0.31, 0, 5.4]], "born_charges_e": [{"site": "Ba", "mean": 2.89, "tensor": [[2.47, 0, -0.04], [0, 3.09, 0], [-0.04, 0, 3.1]]}, {"site": "Sn", "mean": 2.23, "tensor": [[2.85, -0.6, 0.04], [-0.11, 1.67, 0.3], [-0.35, 0.44, 2.18]]}, {"site": "O1", "mean": -2.5, "tensor": [[-1.46, 0, 0.34], [0, -1.41, 0], [-0.31, 0, -4.62]]}, {"site": "O2", "mean": -2.43, "tensor": [[-3.35, 0.4, -0.19], [0.02, -2.51, 0.19], [0.52, -0.14, -1.42]]}], "infrared_active_frequencies_cm-1": [34, 57, 65, 107, 124, 143, 154, 264, 300, 336, 403, 408, 415, 439, 595], "permittivity_that_each_adds": [6.41, 1.41, 0.21, 0.52, 0.92, 0.24, 0.0, 0.17, 0.62, 0.05, 0.32, 0.52, 1.03, 0.09, 0.44], "other_optical_frequencies_cm-1": [48, 56, 77, 94, 96, 138, 153, 154, 211, 228, 228, 263, 281, 411, 414, 500, 536, 635], "highest_polar_longitudinal_frequency_cm-1": 673}, "structure": {"cell": {"a": 5.691, "b": 10.82, "c": 8.151, "beta": 90.76}, "sites": [["Ba", "4e", 0, 0.0126, 0.25], ["Sn", "8f", 0.0064, 0.3239, 0.5066], ["O", "4e", 0, 0.6282, 0.25], ["O", "8f", 0.1342, 0.1419, 0.5191]], "relaxed_in": "r²SCAN", "starting_structure": "a calculated one from the Open Quantum Materials Database"}, "ground_state": {"method": "r²SCAN", "program": "dft", "energy_above_hull_meV_per_atom": 83, "magnetic_order": "none"}, "notes_on_the_results": {"notes": ["Of the 12.9 that the ions add to the mean permittivity, 6.41 comes from the vibration at 34 cm⁻¹ (kinetic energy 57% O, 24% Ba and 19% Sn) and 1.41 from that at 57 cm⁻¹ (57% Sn and 34% Ba). The polar vibrations' mean frequency, weighted by what each adds and taken over inverse squares, is 46 cm⁻¹.", "The lowest optical vibration's kinetic energy is 57% O, 24% Ba and 19% Sn, and the highest one's 94% O.", "The structure's symmetry forbids piezoelectricity."]}, "run_times": {"this_property": ["r²SCAN DFPT Γ-point phonons, permittivity and Born charges with their ground state (12 atoms, 60 k-points, 960-point k-mesh for the field's response in a reduced basis): 12 min on 16 vCPUs (Intel Xeon)."]}}